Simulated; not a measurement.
{"formula": "BaSrCeCrO6", "space_group": "P1", "property": "magnetic ground state among collinear orders", "method": {"name": "r²SCAN+U (U = 1 eV on Ce and 1 eV on Cr)", "program": "dft", "known_error": "On oxides and halides with a U in our tests, it told rightly whether a magnet has a net moment or is an antiferromagnet in 158 of 184, missed measured ordered moments by 0.3 μB on average, and gave an order to 10 of 11 that really have none."}, "notes": ["The moments are spins alone, and a site's is that within a sphere whose radius is about 0.4 of its atom's shortest bond.", "A label such as O5 counts that element's sites, in the structure's order.", "With a U, an order of the d orbitals can distort a crystal far more than it really does."], "caution": "Some of these results are doubtful; see the notes after them.", "structure": {"cell": {"a": 5.789, "b": 5.822, "c": 5.837, "alpha": 119.88, "beta": 119.32, "gamma": 90.37}, "sites": [["Ba", "1a", 0, 0, 0], ["Sr", "1a", 0.4966, 0.5003, 0.9899], ["Ce", "1a", 0.2509, 0.7484, 0.4996], ["Cr", "1a", 0.7536, 0.2499, 0.5005], ["O", "1a", 0.0118, 0.0571, 0.5102], ["O", "1a", 0.0169, 0.5103, 0.9758], ["O", "1a", 0.4946, 0.4608, 0.5118], ["O", "1a", 0.4957, 0.9803, 0.0249], ["O", "1a", 0.5582, 0.0257, 0.5407], ["O", "1a", 0.914, 0.4876, 0.4436]], "relaxed_in": "r²SCAN+U (U = 1 eV on Ce and 1 eV on Cr)", "starting_structure": "a calculated one from the Alexandria database"}, "values": {"magnetic_order": "antiferromagnetic", "kind_of_order_is_decided_in_this_method": true, "net_moment_μB_per_formula_unit": 0.0, "site_moments_μB": {"Cr": [1.66, -1.66], "O5": [0.03, -0.03], "O1": [0.04, -0.04]}, "list_of_orders": [{"order": "the ground state's order (spins opposed in 3/5 of the Cr–Cr pairs at 5.82 Å and all at 5.88 Å)", "energy_meV_per_magnetic_atom": -0.9}, {"order": "spins opposed in 2/5 of the Cr–Cr pairs at 5.82 Å and all at 5.88 Å", "energy_meV_per_magnetic_atom": -0.1}, {"order": "parallel spins", "energy_meV_per_magnetic_atom": 0}, {"order": "spins opposed in 3/5 of the Cr–Cr pairs at 5.82 Å and none at 5.88 Å", "energy_meV_per_magnetic_atom": 0.9}]}, "ground_state": {"method": "r²SCAN+U", "program": "dft", "energy_above_hull_meV_per_atom": 77}, "notes_on_the_results": {"notes": ["By their coarse meshes of k-points, the list's energies can be several meV off.", "The crystal's structure is within 0.1 Å of space group Cm.", "The crystal's relaxation began in space group F-43m with 10 atoms in the primitive cell, and didn't keep that symmetry.", "Spins are parallel out to 5.79 Å, and opposed in 3/4 of the Cr–Cr pairs at 5.83 Å and in all at 5.87 Å. The spins form alternating (001) layers, 4.2 Å apart. In the usual cubic axes of the undistorted crystal, they are (100) layers.", "This is the lowest state found from 12 collinear starts. The list's distances and energies, per Cr, are from rougher runs with fewer k-points, on the structure to which parallel spins first relaxed. With the two compared states relaxed and with the full k-points, this state lies 7.7 meV per Cr below parallel spins. The list leaves out further states, from +3.2 up.", "Parallel spins gain 16.9 meV per Cr by a distortion that changes the crystal's symmetry, to which an opposed order led, and the comparison allows for that.", "The electrons with a U may settle in several states, and this is the lowest that a search found in this cell. The orbitals with a U have less symmetry than the starting structure, and the atoms were free to follow. A run that starts from free atoms' orbitals, with high parallel spins, ends instead in a metal. That lies 14 meV per atom above the lowest state that a search of the orbitals finds, with both on a starting guess that a learned potential had relaxed and DFT hadn't.", "In our tests on oxides of tetravalent or pentavalent Cr, so narrow a gap in r²SCAN with a U was typically a quarter of HSE06's. So it may be several times too narrow, though the only one that we could set against measurement was too wide."]}}